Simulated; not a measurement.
{"formula": "KSr2IO6", "space_group": "P2_1/c", "property": "relaxed structure and formation energy", "method": {"name": "r²SCAN", "program": "dft", "known_error": "On oxides and halides in our tests, it missed measured formation enthalpies by 0.07 eV per atom and volumes by 1% on average. Its competing phases and elements may have used any of our builds. Put on one zero, their energies agreed within 0.13 meV per atom in nine of ten, but about one magnetic run in fifty ended in another state."}, "notes": ["A learned potential took the relaxation's first steps, and DFT finished it. No distortion of lower symmetry was looked for, except any that an order of spins or orbitals brings, so the crystal may be unstable against one.", "The values with spin–orbit coupling rest on a further run, with no atom moved. All the others leave it out.", "The hull is built from a list of measured and predicted phases of these elements, in the same method. Most of those were relaxed by a learned potential and then loosely by DFT, which in a few left the potential's cell as it was.", "A label such as O1 counts that element's sites, in the structure's order.", "The formation energy is relative to bcc K, fcc Sr (ferromagnetic in r²SCAN, unlike the real metal; the moments lower that metal by about 8 meV per Sr atom), solid I₂ and O₂ molecules.", "The gap in r²SCAN is typically 20 to 30% too narrow, by our tests."], "caution": "Some of these results are doubtful; see the notes after them.", "values": {"formation_energy_eV_per_atom": -1.935, "energy_above_hull_meV_per_atom": 0, "cohesive_energy_eV_per_atom": 4.21, "band_gap_eV": 3.52, "gap_is_direct": false, "least_direct_gap_eV": 3.72, "density_g_per_cm3": 4.74, "volume_Å3_per_atom": 15.31, "magnetic_order": "none", "formation_energy_with_spin_orbit_eV_per_atom": -1.926, "band_gap_with_spin_orbit_eV": 3.53, "least_direct_gap_with_spin_orbit_eV": 3.73, "dimensions_of_bonding": 3, "is_polar": false, "nearest_neighbours_Å": {"I–O": 1.88, "Sr–O": 2.49, "K–O": 2.53}, "neighbours": {"K": "6 O (2 at 2.53, 2 at 2.62 and 2 at 2.68 Å) [KO₆ octahedron, angles 80 to 100°]", "Sr": "8 O (7 at 2.49 to 2.92 and 1 at 3.30 Å) [1 more O at 3.60 Å]", "I": "6 O (4 at 1.88 and 2 at 1.90 Å) [IO₆ octahedron]", "O1": "1 I at 1.88 Å, 1 K at 2.53 Å and 3 Sr (1 at 2.54, 1 at 2.84 and 1 at 2.92 Å)", "O2": "1 I at 1.90 Å, 3 Sr (1 at 2.52, 1 at 2.68 and 1 at 3.30 Å) and 1 K at 2.68 Å", "O3": "1 I at 1.88 Å, 2 Sr at 2.49 and 2.51 Å and 1 K at 2.62 Å"}, "shortest_distances_of_other_pairs_Å": {"K–Sr": 3.45, "Sr–I": 3.53}, "lowest_mixture_of_other_formulas": [{"formula": "Sr5I2O12", "space_group": "Pnma", "share_of_atoms": 0.76, "formation_energy_eV_per_atom": -2.079, "structure_is_by_analogy": true}, {"formula": "K5IO6", "space_group": "C2/m", "share_of_atoms": 0.24, "formation_energy_eV_per_atom": -1.368, "structure_is_by_analogy": true}], "energy_above_that_mixture_meV_per_atom": -27}, "structure": {"cell": {"a": 5.86, "b": 6.222, "c": 10.137, "beta": 124.03}, "sites": [["K", "2a", 0, 0, 0], ["Sr", "4e", 0.2243, 0.0523, 0.7418], ["I", "2d", 0.5, 0, 0.5], ["O", "4e", 0.1979, 0.1632, 0.4615], ["O", "4e", 0.2688, 0.7454, 0.9171], ["O", "4e", 0.4103, 0.0709, 0.2954]], "relaxed_in": "r²SCAN", "before_relaxation": {"source": "a guess, made by putting other elements into another crystal's structure, and relaxing or resizing it with learned potentials", "space_group": "P2_1/c", "cell": {"a": 5.872, "b": 6.236, "c": 10.185, "beta": 124.09}, "sites": [["K", "2a", 0, 0, 0], ["Sr", "4e", 0.2229, 0.0486, 0.7399], ["I", "2d", 0.5, 0, 0.5], ["O", "4e", 0.1987, 0.1657, 0.4638], ["O", "4e", 0.262, 0.7432, 0.9128], ["O", "4e", 0.4122, 0.0771, 0.2958]]}}, "notes_on_the_results": {"notes": ["Through its 8 O, Sr shares a face with 1 I, edges with 4 Sr and 2 I, and corners with 6 Sr and 1 I. Through its 6 O, I shares faces with 2 Sr, edges with 4 Sr, and corners with 2 Sr. That count leaves out K.", "Learned potentials relaxed some other structures of this formula and put them higher, and DFT didn't calculate them, so one may still be lower. The nearest is in space group R-3, and is estimated to lie about 20 meV per atom higher.", "The relaxed crystal is itself among the listed phases, one built by analogy with a form of NaSr₂IO₆.", "No moments survive from a start with parallel spins.", "The band gap is indirect, from the zone-boundary point k = (0.5, 0, 0) to Γ. The least direct gap lies at Γ. Here k is in the reciprocal axes of the conventional cell."]}, "run_times": {"relaxation_and_ground_state": ["The learned potential PET-MAD, first guess at the structure, which DFT may not use (20 atoms): 11 s on 4 vCPUs (AMD EPYC).", "r²SCAN single point, 2 runs (20 atoms): 11 s (24 k-points) and 36 s (36 k-points, spin-polarised) on 4 vCPUs (Intel Xeon).", "r²SCAN single point (20 atoms, 126 k-points): 8 s on 16 vCPUs (Intel Xeon).", "r²SCAN relaxation (20 atoms, 36 k-points, 5 steps): 7 s on 16 vCPUs (Intel Xeon).", "r²SCAN single point with band energies, 2 runs (20 atoms, 36 k-points): 13 s (bands at 40 k-points) and 19 s (bands at 94 k-points) on 16 vCPUs (Intel Xeon).", "r²SCAN+SOC single point with band energies (20 atoms, 24 k-points, bands at 13 k-points): 18 s on 16 vCPUs (Intel Xeon).", "Together these used 21 vCPU-minutes."]}}